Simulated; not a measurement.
{"formula": "KTl2UTe4", "space_group": "P2/m", "property": "relaxed structure and formation energy", "method": {"name": "r²SCAN+rVV10", "program": "dft", "known_error": "On compounds of Pa to Cm in our tests, with or without rVV10, it missed over 50 measured formation enthalpies by 0.07 to 0.08 eV per atom and 147 volumes by 2.2% on average. Its competing phases and elements may have used any of our builds. Put on one zero, their energies agreed within 0.13 meV per atom in nine of ten, but about one magnetic run in fifty ended in another state."}, "notes": ["A learned potential took the relaxation's first steps, and DFT finished it. No distortion of lower symmetry was looked for, except any that an order of spins or orbitals brings, so the crystal may be unstable against one.", "The values with spin–orbit coupling rest on a further run, with no atom moved and the spins started along c. All the others leave it out. With Pa to Cm we haven't tested the coupling's effect on the formation energy against measurement, and it can differ much between functionals and between programs.", "The hull is built from a list of measured and predicted phases of these elements, in the same method. Most of those were relaxed by a learned potential and then loosely by DFT, which in a few left the potential's cell as it was.", "In our tests the cohesive energies of Th to Cm missed by up to 1 eV per atom.", "Without spin–orbit coupling, which lowers free atoms of Tl, Pb, Bi and Po, the cohesive energy is too high.", "The states at the Fermi level are averaged over about 0.1 eV.", "A label such as Tl1 counts that element's sites, in the structure's order.", "The formation energy is relative to bcc K, hcp Tl, α-U and trigonal Te.", "Our list of phases has no other structure of this formula, so none was compared.", "A partly filled 5f shell has several states in r²SCAN, and a calculation can end in one that is up to 0.1 eV per atom above the lowest, with another gap and another ranking of the magnetic orders. In our tests, r²SCAN's volumes for metals with moments on uranium ran from 4% too small to 7% too large.", "The moments on uranium are the spins alone, without the orbital moment, which opposes the spin and is usually as large or larger. The real moments on uranium, and their order, may be quite different, and in many such metals they vanish.", "Uranium has no stable isotope, so this crystal is radioactive.", "DFT can miss strong correlation in the 5f bands of uranium, so the real states at the Fermi level may be quite different.", "r²SCAN+rVV10 can give a metal moments that are too large, or that the real one lacks, and can choose the wrong order."], "caution": "Some of these results are doubtful; see the notes after them.", "structure": {"cell": {"a": 8.331, "b": 4.485, "c": 8.086, "beta": 107.47}, "sites": [["K", "1a", 0, 0, 0], ["Tl", "1f", 0, 0.5, 0.5], ["Tl", "1g", 0.5, 0, 0.5], ["U", "1e", 0.5, 0.5, 0], ["Te", "2m", 0.2856, 0, 0.7769], ["Te", "2n", 0.2867, 0.5, 0.2407]], "relaxed_in": "r²SCAN+rVV10", "before_relaxation": {"source": "a calculated one from the Alexandria database", "space_group": "P2/m", "cell": {"a": 8.334, "b": 4.556, "c": 8.355, "beta": 107.49}, "sites": [["K", "1a", 0, 0, 0], ["Tl", "1f", 0, 0.5, 0.5], ["Tl", "1g", 0.5, 0, 0.5], ["U", "1e", 0.5, 0.5, 0], ["Te", "2m", 0.2936, 0, 0.786], ["Te", "2n", 0.2896, 0.5, 0.224]]}}, "values": {"formation_energy_eV_per_atom": -0.729, "energy_above_hull_meV_per_atom": 70, "cohesive_energy_eV_per_atom": 3.44, "band_gap_eV": 0.0, "states_at_fermi_level_per_eV_per_atom": 0.52, "unenhanced_sommerfeld_coefficient_mJ_per_K2_per_mol_of_atoms": 1.22, "density_g_per_cm3": 6.89, "volume_Å3_per_atom": 36.03, "magnetic_order": "ferromagnetic", "kind_of_order_is_decided_in_this_method": false, "net_moment_μB_per_formula_unit": 1.87, "formation_energy_with_spin_orbit_eV_per_atom": -0.707, "band_gap_with_spin_orbit_eV": 0.0, "states_at_fermi_level_with_spin_orbit_per_eV_per_atom": 0.57, "dimensions_of_bonding": 3, "is_polar": false, "nearest_neighbours_Å": {"U–Te": 3.0, "Tl–Te": 3.22, "K–Te": 3.39}, "neighbours": {"K": "6 Te (2 at 3.39 and 4 at 3.43 Å) [KTe₆ octahedron, angles 80 to 100°]", "Tl1": "6 Te (4 at 3.54 and 2 at 3.62 Å) [TlTe₆ octahedron, angles 79 to 101°]", "Tl2": "6 Te (4 at 3.22 and 2 at 3.26 Å) [TlTe₆ octahedron, angles 82 to 98°]", "U": "6 Te (2 at 3.00 and 4 at 3.09 Å) [UTe₆ octahedron, angles 87 to 93°]", "Te1": "2 U at 3.09 Å, 3 Tl (1 at 3.26 and 2 at 3.54 Å) and 1 K at 3.39 Å", "Te2": "1 U at 3.00 Å, 3 Tl (2 at 3.22 and 1 at 3.62 Å) and 2 K at 3.43 Å"}, "lowest_mixture_of_other_formulas": [{"formula": "Tl5Te3", "space_group": "I4/mcm", "share_of_atoms": 0.333, "formation_energy_eV_per_atom": -0.338, "structure_is_from": "the Materials Project"}, {"formula": "K2UTe3", "space_group": "C2/m", "share_of_atoms": 0.292, "formation_energy_eV_per_atom": -1.228, "structure_is_from": "the Materials Project"}, {"formula": "KU2Te6", "space_group": "Immm", "share_of_atoms": 0.25, "formation_energy_eV_per_atom": -0.963, "structure_is_by_analogy": true}, {"formula": "Tl2UTe3", "space_group": "C2/m", "share_of_atoms": 0.125, "formation_energy_eV_per_atom": -0.7, "structure_is_from": "Alexandria"}], "energy_above_that_mixture_meV_per_atom": 70}, "notes_on_the_results": {"notes": ["Through its 6 Te, Tl1 shares edges with 6 Tl and 2 U, and corners with 6 U. Through its 6 Te, Tl2 shares edges with 6 Tl and 4 U. Through its 6 Te, U shares edges with 6 Tl and 2 U, and corners with 6 Tl. That count leaves out K.", "The magnetic order is undecided, since the states that were compared may fill their orbitals differently."]}, "run_times": {"relaxation_and_ground_state": ["The learned potential PET-OMat, first guess at the structure, which DFT may not use (8 atoms): 8 s on 4 vCPUs (Intel Xeon).", "r²SCAN+rVV10 single point (8 atoms, 32 k-points, spin-polarised): 74 s on 4 vCPUs (Intel Xeon).", "r²SCAN+rVV10 single point, 8 runs (spin-polarised, light settings): from 25 s (8 atoms, 150 k-points) to 2.6 min (16 atoms, 80 k-points) on 16 vCPUs, summing to 7.8 min.", "r²SCAN+rVV10 single point (16 atoms, 150 k-points, spin-polarised): 9.7 min on 32 vCPUs (Intel Xeon).", "r²SCAN+rVV10 relaxation, 4 runs (spin-polarised): from 3.8 min (16 atoms, 60 k-points, 2 steps) to 9.8 min (16 atoms, 72 k-points, 7 steps) on 16 vCPUs (Intel Xeon), summing to 27 min.", "r²SCAN+rVV10 relaxation, 2 runs (16 atoms, spin-polarised): 6.7 min (60 k-points, 2 steps) and 32 min (72 k-points, 7 steps) on 32 vCPUs (Intel Xeon).", "r²SCAN+rVV10 single point (8 atoms, 150 k-points, light settings): 22 s on 4 vCPUs (Intel Xeon).", "r²SCAN+rVV10 single point, 5 runs (spin-polarised, light settings): from 22 s (16 atoms, 84 k-points) to 51 s (8 atoms, 180 k-points) on 16 vCPUs (Intel Xeon), summing to 2.5 min.", "r²SCAN+rVV10 single point with band energies (8 atoms, 300 k-points, bands at 251 k-points, spin-polarised): 2.5 min on 16 vCPUs (Intel Xeon).", "r²SCAN+rVV10 single point with density of states (8 atoms, 72 k-points, 576-point k-mesh for the density of states, spin-polarised): 41 s on 16 vCPUs (Intel Xeon).", "r²SCAN+rVV10+SOC single point with density of states (8 atoms, 72 k-points, 576-point k-mesh for the density of states): 1.9 min on 16 vCPUs (Intel Xeon).", "Together these used 37 vCPU-hours."]}}